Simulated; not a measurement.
{"formula": "SrTiO3", "space_group": "Pm-3m", "property": "a dopant's or impurity's charge states, levels and formation energy", "of": {"defect": "interstitial Au"}, "series": ["Guests between the atoms in SrTiO3 (Pm-3m)", "Au between the atoms in different crystals"], "results": {"r²SCAN": {"method": {"name": "r²SCAN supercell at one k-point, searched from several starting structures in PBEsol, corrected for its size, and set against HSE06's band edges, with the energies of the states that are stable or nearly so from a larger supercell of 130 atoms", "program": "VASP 6.6.1 for the supercells and the alignment of the band edges, and our DFT code for the host's permittivities, gap in HSE06 and competing phases, with our own scripts for the search, the relaxations and the size correction", "known_error": "As it's run here, against 10 measured levels of interstitials (all in Si or Ge), this method was 0.08 eV off on average, or 7% of the gap (18% at worst), where guessing mid-gap is 27% off. Any that it didn't find in the gap (2) count as at its edge. That passed our mark. As it's run here, against 33 measured levels of 4d and 5d metals on a site (21 in Si or Ge), this method was 0.18 eV off on average, or 14% of the gap (35% at worst), and mostly too high, where guessing mid-gap is 26% off. Any that it didn't find in the gap (5) count as at its edge. That passed our mark. The tests of the method as it's run here weren't blind: the calculation, and our rules for which values count, were refined after results on those cases had been seen, though nothing was fitted to them. Formation energies were checked only for 8 interstitial 3d metals in Si, and were 0.43 eV (16%) from measured ones on average, and mostly too low.", "formation_energies": "They are VASP's, all lowered by 0.28 eV, which is our DFT code's difference from it on single points at a charge of +3, each with its own elements. That is because VASP's PAW files here are lighter. At a charge of +1 the shifted energy still lies about 0.14 eV below our DFT code's."}, "values": {"host_band_gap_in_HSE06_eV": 3.33, "stable_charges": [3, 1], "further_charges_may_be_stable": true, "transition_levels": [{"charges": "+3/+1", "above_valence_band_eV": 2.0, "below_conduction_band_eV": 1.33}], "formation_energy_with_fermi_level_at_valence_band_top_eV": {"+3": -0.05, "+2": 2.1, "+1": 3.95}, "formation_energy_with_fermi_level_in_mid_gap_eV": null, "growth_for_these_energies": {"favours_the_defect": "most", "chemical_potentials_from_elements_at_0_K_eV": {"Au": 0.0}, "in_equilibrium_with": ["elemental Au"]}, "capture_of_a_carrier": {"charge_before": 1, "captures": "hole", "zero_phonon_line_eV": 1.85, "relaxation_energy_eV": 1.15, "mean_phonon_energy_meV": null, "huang_rhys_factor": null, "classical_barrier_to_nonradiative_capture_eV": 0.1, "emission_peak_if_radiative_eV": 0.7, "emission_width_at_300_K_eV": null}}, "bader_charges": {"method": "Bader's partition of r²SCAN's density in our DFT code, on VASP's structures and spins, in units of e. They are usually much smaller than formal charges.", "by_the_cell's_charge": {"+3": {"guest": 1.04, "nearest_neighbours": [{"element": "O", "count": 4, "mean_charge": -1.14, "in_the_perfect_crystal": -1.32}]}, "+1": {"guest": 0.32, "nearest_neighbours": [{"element": "O", "count": 2, "mean_charge": -1.19, "in_the_perfect_crystal": -1.32}]}}}, "second_code": {"method": "Our DFT code repeated the stable states in r²SCAN as single points on VASP's structures and spins, with its own PAW files and its own energies of the elements. It then searched each for a lower electronic state, with the spin free and the atoms held. The structures, the band edges, any change in a larger supercell and any hydrogen-like estimate are taken from the first calculation, so those aren't checked.", "levels_above_valence_band": {"(+3/+1)": {"VASP_eV": 2.0, "dft_eV": 2.07, "difference_as_percent_of_the_gap": 2.2}}, "search_by_charge": {"+3": "It found no state more than 0.05 eV lower.", "+1": "It found no state more than 0.05 eV lower."}}, "g0w0": {"method": "Our DFT code ran G₀W₀ from r²SCAN, without spin–orbit coupling, on the host's own cell, with a k-mesh of 4×4×4, and on the defect's closed shells, with the supercell's 60 sites and one k-point. A closed shell's quasiparticle gives the level with the atoms held, and our own code corrects that for the cell's size, taking its charge as a point. VASP's energy of the relaxation that follows is added where an electron leaves, and subtracted where one arrives. A level that takes several electrons at once is the mean of its steps. These levels weren't converged in the cell's size or checked against measurements, and a d or f level can depend strongly on the functional from which G₀W₀ starts.", "host's_gap_eV": 3.41, "levels": {"(+3/+1)": {"r²SCAN's_level_as_percent_of_HSE06's_gap": 60, "no_value_in_G₀W₀": "A run gave no result."}}}}, "HSE06": {"method": {"name": "HSE06 supercell at one k-point, with the atoms relaxed from where r²SCAN left them after a search in PBEsol, and corrected for its size, with r²SCAN's changes of energy in a larger supercell of 130 atoms", "program": "Our DFT code, after the semilocal runs in VASP 6.6.1, with our own scripts for the search, the relaxations and the size correction", "known_error": "As it's run here, against 9 measured levels of interstitials (all in Si or Ge), this method was 0.13 eV off on average, or 12% of the gap (28% at worst), where guessing mid-gap is 26% off. Any that it didn't find in the gap (2) count as at its edge. That missed our pass mark, since it lacked over a fifth of the levels. It gave no value for 1 more. As it's run here, against 33 measured levels of 4d and 5d metals on a site (21 in Si or Ge), this method was 0.12 eV off on average, or 10% of the gap (32% at worst), and mostly too high, where guessing mid-gap is 26% off. Any that it didn't find in the gap (6) count as at its edge. That passed our mark. The tests of the method as it's run here weren't blind: the calculation, and our rules for which values count, were refined after results on those cases had been seen, though nothing was fitted to them."}, "values": {"host_band_gap_eV": 3.33, "stable_charges": null, "transition_levels": [{"charges": "+3/+1", "above_valence_band_eV": 2.12, "below_conduction_band_eV": 1.21}, {"charges": "+1/0", "above_valence_band_eV": null, "below_conduction_band_eV": null}]}}, "DD-RSH-CAM": {"method": {"name": "DD-RSH-CAM supercell at one k-point, with the atoms relaxed from where r²SCAN left them after a search in PBEsol, and corrected for its size, with r²SCAN's changes of energy in a larger supercell of 130 atoms", "program": "Our DFT code, after the semilocal runs in VASP 6.6.1, with our own scripts for the search, the relaxations and the size correction", "known_error": "As it's run here, against 9 measured levels of interstitials (all in Si or Ge), this method was 0.23 eV off on average, or 20% of the gap (54% at worst), and mostly too high, where guessing mid-gap is 26% off. Any that it didn't find in the gap (2) count as at its edge. That missed our pass mark, since it lacked over a fifth of the levels. It gave no value for 1 more. As it's run here, against 31 measured levels of 4d and 5d metals on a site (21 in Si or Ge), this method was 0.17 eV off on average, or 13% of the gap (32% at worst), and mostly too high, where guessing mid-gap is 25% off. Any that it didn't find in the gap (6) count as at its edge. That passed our mark. It gave no value for 2 more. The tests of the method as it's run here weren't blind: the calculation, and our rules for which values count, were refined after results on those cases had been seen, though nothing was fitted to them."}, "values": {"host_band_gap_eV": 4.27, "stable_charges": null, "transition_levels": [{"charges": "+3/+1", "above_valence_band_eV": 2.6, "below_conduction_band_eV": 1.67}, {"charges": "+1/0", "above_valence_band_eV": null, "below_conduction_band_eV": null}]}}}, "agreement": "This defect has no settled list of stable charges in HSE06 or DD-RSH-CAM, so the functionals aren't compared on those, or on whether it has donor or acceptor levels. The one level that can be compared is (+3/+1): r²SCAN, HSE06 and DD-RSH-CAM put it 60%, 64% and 61% of the way up their gaps, and differ by 4% of the gap. Levels that aren't settled in HSE06 and DD-RSH-CAM are left out of this comparison, and may differ more. These results aren't independent: the hybrids start from r²SCAN's structures and spins, or from each other's, and try no other charge, and r²SCAN takes HSE06's band edges.", "explaining_quantities": {"about": "These are for the first supercell, and the charges that came out stable, except those whose energy is only an estimate. Each functional relaxes from the last one's structure, and stops once it's predicted to gain under 8 meV more (16 in r²SCAN, after its first step), so distances may be a few hundredths of an Å off its own minimum, or still the last one's. One k-point can split bonds that should be equal, by as much as 6% for a soft centre in a narrow gap, and so a splitting of that size doesn't show a real distortion. A guest's move off its site may be false too. Orbitals are Kohn–Sham ones at the supercell's one k-point, which misses the band edges, and count from that functional's own valence-band top with no correction for the cell's charge, so they aren't transition levels. The nearest atoms needn't all be bonded.", "host_band_edges_on_r²SCAN's_structure_with_the_mean_potentials_aligned": {"r²SCAN": {"valence_band_top_eV": 0.0, "conduction_band_bottom_eV": 2.24}, "HSE06": {"valence_band_top_eV": -0.7, "conduction_band_bottom_eV": 2.63}}, "r²SCAN": {"moments_and_shares": "within VASP's atomic spheres", "by_charge": {"+3": {"no_atom_moved_in_this_functional": true, "nearest_atoms_Å": {"O": [1.99, 1.99, 1.99, 1.99]}, "largest_move_of_a_host_atom_Å": 0.68, "the_cell's_moment_μB": 0, "highest_filled_orbital": {"eV": -0.26, "percent_on_the_guest": 1}, "lowest_empty_orbital": {"eV": 2.11, "percent_on_the_guest": 46}}, "+1": {"nearest_atoms_Å": {"O": [2.01, 2.02, 2.51, 2.53]}, "largest_move_of_a_host_atom_Å": 0.64, "the_cell's_moment_μB": 0, "highest_filled_orbital": {"eV": 0.6, "percent_on_the_guest": 37}, "lowest_empty_orbital": {"eV": 2.71, "percent_on_the_guest": 0}}}}, "HSE06": {"moments_and_shares": "Hirshfeld's and Voronoi's, in our DFT code", "by_charge": {"+3": {"is_settled": false, "nearest_atoms_Å": {"O": [1.97, 1.97, 1.97, 1.97]}, "largest_move_of_a_host_atom_Å": 0.68, "the_cell's_moment_μB": 0, "highest_filled_orbital": {"eV": -0.25, "percent_on_the_guest": 1}, "lowest_empty_orbital": {"eV": 3.61, "percent_on_the_guest": 40}}, "+1": {"is_settled": false, "nearest_atoms_Å": {"O": [2.01, 2.01, 2.5, 2.51]}, "largest_move_of_a_host_atom_Å": 0.66, "the_cell's_moment_μB": 0, "highest_filled_orbital": {"eV": 0.81, "percent_on_the_guest": 33}, "lowest_empty_orbital": {"eV": 3.86, "percent_on_the_guest": 1}}}}, "DD-RSH-CAM": {"moments_and_shares": "Hirshfeld's and Voronoi's, in our DFT code", "by_charge": {"+3": {"is_settled": false, "nearest_atoms_Å": {"O": [1.96, 1.96, 1.96, 1.96]}, "largest_move_of_a_host_atom_Å": 0.68, "the_cell's_moment_μB": 0, "highest_filled_orbital": {"eV": -0.26, "percent_on_the_guest": 0}, "lowest_empty_orbital": {"eV": 4.57, "percent_on_the_guest": 39}}, "+1": {"is_settled": false, "nearest_atoms_Å": {"O": [2.02, 2.02, 2.48, 2.48]}, "largest_move_of_a_host_atom_Å": 0.66, "the_cell's_moment_μB": 0, "highest_filled_orbital": {"eV": 1.01, "percent_on_the_guest": 34}, "lowest_empty_orbital": {"eV": 4.8, "percent_on_the_guest": 1}}}}}, "structure": {"host": {"relaxed_in": "r²SCAN", "relaxed_by": "our DFT code", "cell": {"a": 3.907}, "sites": [["Sr", "1a", 0, 0, 0], ["Ti", "1b", 0.5, 0.5, 0.5], ["O", "3c", 0, 0.5, 0.5]], "starting_structure": "a measured one from the Crystallography Open Database"}, "defect_in_r²SCAN": {"supercell_vectors_Å": [[3.907, 7.813, 3.907], [3.907, 3.907, -7.813], [-3.907, 7.813, -3.907]], "the_16_nearest_atoms_from_the_guest_by_charge_Å": {"+3": [["O", -0.03, -0.01, 1.99], ["O", 0.04, 0.01, -1.99], ["O", 0.0, 1.99, -0.02], ["O", 0.01, -1.99, 0.01], ["Sr", 2.62, 0.02, 0.01], ["Sr", -2.62, -0.03, -0.05], ["Ti", 0.01, 2.05, 2.04], ["Ti", -0.03, -2.05, -2.05], ["Ti", 0.0, -2.06, 2.06], ["Ti", -0.03, 2.05, -2.07], ["O", 1.97, 1.87, 1.89], ["O", -1.97, -1.87, -1.9], ["O", -1.93, 1.95, 1.92], ["O", 1.94, -1.95, -1.93], ["O", -1.97, 1.9, -1.97], ["O", 1.98, -1.9, 1.97]], "+1": [["O", -0.04, -2.01, 0.01], ["O", 0.03, 2.02, 0.0], ["O", -0.01, 0.02, -2.51], ["O", 0.0, 0.01, 2.53], ["Sr", 2.58, 0.03, 0.04], ["Sr", -2.6, -0.01, -0.04], ["Ti", 0.01, -1.91, 2.05], ["Ti", 0.0, 1.91, 2.07], ["Ti", -0.02, -1.91, -2.07], ["Ti", -0.03, 1.92, -2.06], ["O", 1.93, -1.84, -1.9], ["O", -1.93, 1.88, 1.9], ["O", 1.96, -1.85, 1.91], ["O", -1.97, 1.88, -1.9], ["O", -1.97, -1.86, -1.95], ["O", 1.96, 1.89, 1.96]]}}}, "notes": {"on all the methods": ["The perfect crystal gains by a distortion that a defect or a carrier set off in another calculation, so it is probably unstable at 0 K. These numbers count from the undistorted form, and a state whose cell has taken up that distortion comes out too low.", "Charges from +3 to +1 were calculated, in a supercell of 60 atoms whose images lie 9.6 Å apart. There, at one mean-value k-point, away from Γ, VASP relaxed 87 defect structures with PBEsol, and then, with r²SCAN, the best at each charge that the defect held. A relaxation stops, often at its first step in the second functional, once it is predicted to gain under 4 meV more in the first or 8 meV in the second (16 after its first step), and that gain is counted. One that runs out of steps may have up to 50 meV left. The size correction (after Kumagai and Oba) uses a static permittivity taken as over 200. In our DFT code's perturbation theory with r²SCAN a polar vibration is imaginary, at 91i cm⁻¹, so the crystal has no static permittivity of its own, and that vibration is taken as real and very soft. Of the structures in PBEsol, 72 began from random places, at charges of +3, +2 and +1. An earlier best structure at each such charge was also relaxed further in PBEsol, towards a tolerance of 0.2 meV. Where PBEsol left other forms near the best there, the lowest few were relaxed in r²SCAN too. Last, four in PBEsol began from the best structure of a nearby charge. That stage found no clearly lower state that is counted.", "No charge more positive than +3 was calculated, though it may reach one, so a level may be missing, and the formation energy too high.", "Only its likeliest places and some random ones were calculated, so a lower one may have been missed.", "A guest that takes a host atom's site, and leaves that atom between the others, can count as this defect too, but the search often misses such forms. The values aren't compared with those of the two as separate defects, which may cost less.", "Only the nearest neighbours are listed, so longer bonds may be left out.", "Every value leaves out spin–orbit coupling, which in r²SCAN narrows the host's gap by 0.02 eV (1%). It is strong in the 5d shell of Au, so any level or spin that involves that shell is less sure.", "The host was relaxed with its symmetry kept. On a coarser k-mesh that both codes took, VASP's gap with the supercell's PAW files differs from our DFT code's in HSE06 by −0.077 eV (−2.3%), and in DD-RSH-CAM by −0.089 eV (−2.1%). The conduction-band bottom is set by our DFT code's gap, so depths below it from VASP's cells would change by as much against VASP's own.", "DD-RSH-CAM's share of exact exchange comes from the electronic permittivity in r²SCAN, and wasn't made self-consistent. Fitted to the screening in the random-phase approximation on r²SCAN's bands, its inverse range is 1.43 Å⁻¹.", "The search can still miss a lower structure. In 91 settled defects of a random sample, twelve further random starting structures at each charge that they held lowered the least energy at some Fermi level by over 0.1 eV in 11, in r²SCAN's first supercell. The median of those falls was 0.4 eV (17% of the gap), and the largest 1.9 eV. Counting unstable charges too, 27 of 424 states fell by over 0.1 eV. This record's search had one more round than was tested there, and how often that still misses a structure wasn't measured.", "To scale any error here, 0.1 eV is 3% of this crystal's gap in HSE06. The tests and other runs of ours that the methods' notes cite mostly used earlier builds of the programs."], "on r²SCAN": ["Aligned by the mean electrostatic potential, HSE06's valence-band top lies 0.70 eV below r²SCAN's, and its conduction-band bottom 0.39 eV above r²SCAN's, whose gap is 2.24 eV with the supercell's settings. Unless it is said below, a deep level stays put while those edges move, so its depth changes by that edge's shift.", "With r²SCAN, VASP also relaxed the states that are stable or nearly so in a larger supercell, of 130 atoms whose images lie 12.4 Å apart, and corrected them likewise. That changed their energies by −0.06 eV at +3, −0.04 eV at +2 and −0.09 eV at +1. The results include those changes, while the structures and the relaxation that follows a capture are the first cell's. Any other charge takes the change of the nearest one that was repeated. Counting from the valence-band top, the first cell alone gave (+3/+1) at 2.01 eV; (+1/0) not settled.", "The level (+3/+1) takes more than one electron at once (negative U), and there the charge +2 lies 0.15 eV higher. It isn't known whether the defect can turn negative.", "At a charge of +3, it has 4 O at 1.99 Å. At a charge of +1, it has 2 O at 2.01 Å.", "At a charge of +1 the defect can capture a hole from the valence-band top, which frees 1.85 eV. The atoms then move, by 4.4 amu^½ Å in mass-weighted distance, and give 1.15 eV to phonons, so the emission peaks at 0.70 eV. Of that relaxation, 0.29 eV is the correction for the cell's size, mostly for the ions' polarisation beyond it. The motion and its forces are only those within the cell. The two states' parabolas cross 0.10 eV up, which is the classical barrier to capture without light. Any error in HSE06's gap passes into these energies. This capture is at the level (+2/+1), 1.85 eV above the valence-band top and 1.48 eV below the conduction-band bottom. That isn't among the levels above, since the state at a charge of +2 misses being stable by 0.15 eV where it comes nearest. In that state, with one unpaired electron and 38% of the atoms' spin on one Au, it has 4 O at 2.12 Å and 1 Sr at 2.57 Å. With the atoms held, the captured hole's level lies near its band as the supercell's own run has that, which needn't be at the edge from which these energies count. So it may be mixed with that band's states, which would weaken the forces, and the phonons' energy, the Huang–Rhys factor and any emission's width aren't settled. This isn't the light of a transition within Au's own d or f shells, which wasn't calculated. The hole is taken from its band's edge, though by this method it first traps itself in this crystal, by perhaps 0.15 eV, which would lower the zero-phonon line by as much. In our tests of an earlier version of this method in GaN, emission peaks were 0.15 to 0.9 eV too low, or 4 to 26% of its gap.", "Where Au has a partly filled d or f shell, its levels are less sure, since r²SCAN misplaces such a shell.", "These further numbers aren't settled. With a calculated band mass of 0.89 free-electron masses, a hydrogen-like model would bind the electron at a charge of 0 by under 0.01 eV.", "No charge more negative than +1 was calculated. The defect may rearrange again to take more carriers, so which of those are stable isn't known.", "These numbers aren't settled, and are only for information. With the Fermi level at the valence-band top, the formation energy came out at 7.28 eV or less at a charge of 0. A bound isn't a run's energy, but that of the next charge with a weakly bound carrier added. In mid-gap the formation energy came out at 4.95 eV.", "With the Fermi level less than 0.02 eV above the valence-band top its energy is below zero, so it would form until it had pushed the Fermi level back.", "In such a compound of Ti, HSE06's gap may be too wide as well as too narrow, and the levels' depths err with it. The edges' error also passes into the formation energies of charged states, and of those with a shallow or localised carrier.", "The chemical potentials rest on energies at 0 K in r²SCAN, by our DFT code, of the elements, the host and any competing phases, each relaxed within its symmetry and searched for lower magnetic states in small cells. Those phases were picked from lists of known and predicted crystals by earlier calculations and learned potentials' estimates, so one may have been missed. Unmeasured cells that seem to be only the host with a little of the guest weren't counted."], "on HSE06": ["Our DFT code then relaxed the perfect cell and three of the defect's structures in HSE06, on the same lattice. The perfect cell's atoms hardly moved. The valence-band top is the perfect cell's highest level, moved by HSE06's step from its k-point to the true top, and the gap of 3.3 eV is HSE06's by our DFT code.", "The study in r²SCAN has these doubts. No charge more negative than +1 was calculated. The defect may rearrange again to take more carriers, so which of those are stable isn't known. The hybrid started only from its structures, so a level beside a charge of 0 isn't settled here either.", "At each structure's end our DFT code searched for a lower electronic state, with the net spin free. The atoms were held in that search, so it can miss a state that is lower only once they have moved. For the states that count it found none more than 0.03 eV lower.", "With r²SCAN, VASP also relaxed the states that are stable or nearly so in a larger supercell, of 130 atoms whose images lie 12.4 Å apart, and corrected them likewise. That changed their energies by −0.06 eV at +3, −0.04 eV at +2 and −0.09 eV at +1. HSE06 wasn't run in that cell, and its energies at those charges are given the same changes. Any other charge takes the change of the nearest one that was repeated.", "As the Fermi level rises through the gap, the defect's charge seems to go from +3 to +1, then 0. (+3/+1) lies 2.12 eV above the valence-band top and 1.21 eV below the conduction-band bottom. It takes more than one electron at once (negative U), and there the charge +2 lies 0.19 eV higher. (+1/0) isn't settled: at a charge of 0, its electron might trap itself in so polar a crystal, and no distortion that would trap it was calculated. It isn't known whether the defect can turn negative.", "Counting from the valence-band top, the study from r²SCAN's energies, in the same gap, has (+3/+1) at 2.00 eV; (+1/0) not settled. Not all of that study's levels are settled.", "At a charge of +3, it has 4 O at 1.97 Å. At a charge of +1, it has 2 O at 2.01 Å.", "The defect's own relaxation in HSE06 gained 0.06 eV at +3, 0.04 eV at +2 and 0.04 eV at +1.", "The following capture's numbers are only for information, and aren't settled, since one of its two states isn't counted as stable. At a charge of +1 the defect can capture a hole from the valence-band top, which frees 1.93 eV. The atoms then move, by 4.2 amu^½ Å in mass-weighted distance, and give 1.34 eV to phonons, so the emission peaks at 0.60 eV. Of that relaxation, 0.30 eV is the correction for the cell's size, mostly for the ions' polarisation beyond it. The motion and its forces are only those within the cell. By the forces that set off that motion, the phonons' mean energy is 45 meV, and so the Huang–Rhys factor is 29. That makes the band 0.58 eV wide at half its height in the cold, and 0.69 eV at 300 K. The two states' parabolas cross 0.07 eV up, which is the classical barrier to capture without light. Any error in HSE06's gap passes into these energies. This capture is at the level (+2/+1), 1.93 eV above the valence-band top and 1.40 eV below the conduction-band bottom. That isn't among the levels above, since the state at a charge of +2 misses being stable by 0.19 eV where it comes nearest. In that state, with one unpaired electron and 39% of the atoms' spin on one Au, it has 4 O at 2.11 Å.", "Where Au has a partly filled d or f shell, its levels are less sure, since its starting structures and spins come from semilocal functionals, and a hybrid too can misplace such a shell.", "In such a compound of Ti, HSE06's gap may be too wide as well as too narrow, and the levels' depths err with it."], "on DD-RSH-CAM": ["Our DFT code then relaxed the perfect cell and three of the defect's structures in DD-RSH-CAM, on the same lattice. The perfect cell's atoms hardly moved. The valence-band top is the perfect cell's highest level, moved by DD-RSH-CAM's step from its k-point to the true top, and the gap of 4.3 eV is DD-RSH-CAM's by our DFT code. DD-RSH-CAM's share of exact exchange falls from 100% at short range to 18% at long range, which is the inverse of the crystal's electronic permittivity, and is half way between at 0.3 Å. Where a band edge is made of d levels whose shell isn't full, DD-RSH-CAM's gap can be far too wide: by 1 to 3 eV in the monoxides from MnO to NiO (Liu et al., 2020, J. Phys.: Condens. Matter 32, 015502). In our tests it is 0.7 eV too wide in TiO₂, whose shell is empty, and in LiCoO₂, whose cobalt has no moment, it is 6.5 eV where HSE06 gives 4.2.", "The study in r²SCAN has these doubts. No charge more negative than +1 was calculated. The defect may rearrange again to take more carriers, so which of those are stable isn't known. The hybrid started only from its structures, so a level beside a charge of 0 isn't settled here either.", "At each structure's end our DFT code searched for a lower electronic state, with the net spin free. The atoms were held in that search, so it can miss a state that is lower only once they have moved. For the states that count it found none more than 0.03 eV lower.", "With r²SCAN, VASP also relaxed the states that are stable or nearly so in a larger supercell, of 130 atoms whose images lie 12.4 Å apart, and corrected them likewise. That changed their energies by −0.06 eV at +3, −0.04 eV at +2 and −0.09 eV at +1. DD-RSH-CAM wasn't run in that cell, and its energies at those charges are given the same changes. Any other charge takes the change of the nearest one that was repeated.", "As the Fermi level rises through the gap, the defect's charge seems to go from +3 to +1, then 0. (+3/+1) lies 2.60 eV above the valence-band top and 1.67 eV below the conduction-band bottom. It takes more than one electron at once, but there the charge +2 lies 0.09 eV higher, so near that a negative U isn't shown. (+1/0) isn't settled: at a charge of 0, its electron might trap itself in so polar a crystal, and no distortion that would trap it was calculated. It isn't known whether the defect can turn negative.", "Counting from the valence-band top, the study from r²SCAN's energies, in HSE06's gap of 3.3 eV, has (+3/+1) at 2.00 eV; (+1/0) not settled. That puts (+3/+1) 1.33 eV below HSE06's conduction-band bottom. Not all of that study's levels are settled.", "At a charge of +3, it has 4 O at 1.96 Å. At a charge of +1, it has 2 O at 2.02 Å.", "The defect's own relaxation in DD-RSH-CAM gained 0.10 eV at +3, 0.08 eV at +2 and 0.09 eV at +1.", "The following capture's numbers are only for information, and aren't settled, since one of its two states isn't counted as stable. At a charge of +1 the defect can capture a hole from the valence-band top, which frees 2.51 eV. The atoms then move, by 3.7 amu^½ Å in mass-weighted distance, and give 1.32 eV to phonons, so the emission peaks at 1.19 eV. Of that relaxation, 0.29 eV is the correction for the cell's size, mostly for the ions' polarisation beyond it. The motion and its forces are only those within the cell. By the forces that set off that motion, the phonons' mean energy is 48 meV, and so the Huang–Rhys factor is 27. That makes the band 0.60 eV wide at half its height in the cold, and 0.70 eV at 300 K. The two states' parabolas cross 0.27 eV up, which is the classical barrier to capture without light. Any error in DD-RSH-CAM's gap passes into these energies. This capture is at the level (+2/+1), 2.51 eV above the valence-band top and 1.75 eV below the conduction-band bottom. That isn't among the levels above, since the state at a charge of +2 misses being stable by 0.09 eV where it comes nearest. In that state, with one unpaired electron and 35% of the atoms' spin on one Au, it has 4 O at 2.10 Å.", "Where Au has a partly filled d or f shell, its levels are less sure, since its starting structures and spins come from semilocal functionals, and a hybrid too can misplace such a shell."]}, "run_times": ["HSE06 single point, with a search for lower states, in our DFT code, 2 runs (60 to 61 atoms): 207 to 268 s each on 8 vCPUs (AMD EPYC).", "HSE06 relaxation, with a search for lower states, in our DFT code, 4 runs (60 to 61 atoms): 83 to 1,528 s each on 8 vCPUs (AMD EPYC, Intel Xeon).", "HSE06 band edges of the host in our DFT code (5 atoms): 6 s on 16 vCPUs (AMD EPYC).", "DD-RSH-CAM single point, with a search for lower states, in our DFT code, 2 runs (60 to 61 atoms): 386 to 390 s each on 8 vCPUs (AMD EPYC).", "DD-RSH-CAM relaxation, with a search for lower states, in our DFT code, 4 runs (60 to 61 atoms): 120 to 1,293 s each on 8 vCPUs (AMD EPYC, Intel Xeon).", "DD-RSH-CAM band edges of the host in our DFT code (5 atoms): 7 s on 16 vCPUs (AMD EPYC).", "HSE06 single point of a reference in our DFT code (1 atoms): 15 s on 8 vCPUs (AMD EPYC).", "r²SCAN single point, with a search for lower states, in our DFT code, 3 runs (60 to 61 atoms): 37 to 72 s each on 8 vCPUs (AMD EPYC, Intel Xeon).", "r²SCAN single point of a reference in our DFT code (1 atoms): 7 s on 8 vCPUs (Intel Xeon).", "G₀W₀ of the host in our DFT code (5 atoms): 16 s on 16 vCPUs (Intel Xeon).", "G₀W₀ of a doped supercell in our DFT code, 2 runs (61 atoms): 60 to 62 s each on 16 vCPUs (Intel Xeon)."]}